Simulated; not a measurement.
{"formula": "Sr2Pd3O8", "space_group": "C2/m", "property": "phonon spectrum", "method": {"name": "harmonic phonons by finite displacements in r²SCAN", "program": "The DFT code for the forces and phonopy 4.13 for the interpolation, with our own scripts for the force constants and sums", "known_error": "In our tests of r²SCAN on insulators without moments, the highest optical frequency at Γ, without any longitudinal shift, was typically 1.3% from the measured one (91 crystals) and the entropy at 298 K 1.2% (62), with nine in ten within about 6 and 4%, but one soft polar mode was 30% too low."}, "notes": ["The force constants are from frozen waves at 6 distinct wavevectors, on a superlattice that is at least 10 Å across.", "The LO–TO splitting is from Born charges and ε∞ found by perturbation theory with r²SCAN.", "The optical frequencies at Γ are without the shift of the longitudinal modes.", "The sums over the modes are given whether or not the crystal survives to each temperature, and leave out anharmonicity and thermal expansion.", "An instability between the calculated wavevectors could be missed, as could a weak one to a uniform strain.", "The Debye temperature is that of a Debye spectrum with the same mean frequency, and can lie far from the usual one, which rests on the sound waves.", "The dispersion's lines are in the reciprocal axes of the conventional cell, and run from Γ up to the wave that doubles the primitive cell. A point with * is interpolated, which is least sure for the lowest branches, and can make a real mode imaginary. At ζ = 0 the longitudinal modes have their shift for that direction.", "Wavevectors q are in the reciprocal axes of the conventional cell.", "The remaining notes are on the crystal's structure and ground state.", "In our tests on compounds of Rh, Ir, Pd, Pt or Au with oxygen or a halogen, the gap in r²SCAN was typically 30 to 50% narrower than HSE06's, which may itself be too wide."], "values": {"has_imaginary_modes": false, "highest_frequency_cm-1": 655, "optical_frequencies_at_gamma_cm-1": [135, 136, 138, 139, 149, 159, 197, 199, 219, 230, 232, 265, 277, 313, 320, 334, 365, 382, 415, 452, 459, 459, 494, 510, 512, 517, 522, 545, 546, 546, 554, 582, 586, 592, 602, 631], "highest_longitudinal_frequency_at_gamma_cm-1": 655, "frequencies_at_zone_boundary_cm-1": {"q = (1, 0, 0)": [58, 66, 91, 116, 122, 132, 140, 169, 172, 186, 186, 218, 232, 232, 265, 279, 312, 327, 333, 377, 378, 411, 449, 457, 463, 487, 508, 515, 521, 522, 533, 548, 548, 548, 590, 593, 594, 638, 655], "q = (1/2, 1/2, 1/2)": [66, 95, 110, 122, 122, 132, 153, 155, 157, 182, 189, 204, 220, 251, 251, 262, 279, 295, 358, 363, 377, 443, 460, 462, 471, 485, 519, 524, 525, 532, 542, 546, 569, 579, 580, 587, 600, 612, 616], "q = (1/2, 1/2, 0)": [72, 78, 84, 106, 134, 135, 140, 153, 162, 195, 200, 202, 215, 233, 279, 280, 294, 318, 340, 345, 374, 434, 446, 457, 487, 490, 512, 518, 519, 542, 547, 558, 562, 570, 582, 596, 596, 612, 631], "q = (1, 0, 1/2)": [76, 77, 92, 109, 129, 135, 135, 153, 154, 175, 193, 201, 228, 255, 256, 260, 284, 320, 358, 370, 388, 428, 434, 446, 473, 479, 508, 512, 530, 538, 542, 543, 567, 570, 582, 591, 616, 616, 627], "q = (0, 0, 1/2)": [89, 91, 108, 112, 126, 137, 140, 154, 163, 166, 195, 199, 232, 255, 258, 260, 274, 322, 353, 365, 387, 429, 438, 451, 474, 482, 507, 512, 526, 542, 542, 553, 565, 576, 581, 587, 605, 609, 615]}, "dispersion_cm-1": {"(ζ, 0, 0)": {"ζ = 0": [0, 0, 0, 135, 138, 138, 139, 149, 167, 197, 219, 230, 233, 236, 269, 277, 313, 320, 334, 365, 385, 415, 452, 459, 459, 494, 510, 512, 517, 522, 545, 546, 546, 554, 582, 588, 592, 631, 654], "ζ = 1/2*": [25, 44, 77, 117, 131, 137, 142, 151, 168, 190, 219, 220, 232, 233, 267, 277, 312, 324, 333, 370, 382, 413, 451, 458, 461, 490, 509, 516, 517, 522, 538, 547, 548, 550, 587, 589, 595, 634, 654], "ζ = 1": [58, 66, 91, 116, 122, 132, 140, 169, 172, 186, 186, 218, 232, 232, 265, 279, 312, 327, 333, 377, 378, 411, 449, 457, 463, 487, 508, 515, 521, 522, 533, 548, 548, 548, 590, 593, 594, 638, 655]}, "(0, ζ, 0)": {"ζ = 0": [0, 0, 0, 136, 138, 139, 143, 149, 159, 197, 199, 219, 230, 237, 265, 277, 313, 320, 333, 365, 382, 415, 452, 459, 478, 494, 510, 512, 517, 542, 545, 546, 554, 570, 586, 592, 602, 625, 631], "ζ = 1/2*": [69, 74, 94, 117, 119, 129, 142, 154, 174, 191, 199, 202, 215, 233, 279, 280, 294, 318, 340, 346, 374, 434, 446, 457, 486, 490, 512, 517, 519, 542, 550, 557, 559, 571, 583, 591, 604, 611, 627], "ζ = 1": [58, 66, 91, 116, 122, 132, 140, 169, 172, 186, 186, 218, 232, 232, 265, 279, 312, 327, 333, 377, 378, 411, 449, 457, 463, 487, 508, 515, 521, 522, 533, 548, 548, 548, 590, 593, 594, 638, 655]}, "(0, 0, ζ)": {"ζ = 0": [0, 0, 0, 135, 138, 139, 142, 149, 159, 197, 204, 219, 230, 233, 265, 277, 313, 320, 333, 365, 383, 415, 452, 459, 459, 510, 512, 517, 518, 522, 545, 546, 554, 575, 582, 592, 600, 631, 638], "ζ = 1/4*": [45, 51, 84, 127, 136, 137, 143, 151, 170, 181, 183, 199, 245, 246, 252, 269, 304, 320, 338, 366, 385, 421, 445, 456, 467, 496, 511, 515, 521, 532, 543, 550, 563, 570, 583, 591, 601, 621, 627], "ζ = 1/2": [89, 91, 108, 112, 126, 137, 140, 154, 163, 166, 195, 199, 232, 255, 258, 260, 274, 322, 353, 365, 387, 429, 438, 451, 474, 482, 507, 512, 526, 542, 542, 553, 565, 576, 581, 587, 605, 609, 615]}}, "density_of_states": {"bin_width_cm-1": 40, "percent_of_modes": [0, 3, 6, 11, 8, 6, 6, 5, 4, 4, 2, 7, 9, 11, 10, 6, 0]}, "mean_frequency_cm-1": 358, "mean_frequency_by_element_cm-1": {"Sr": 148, "Pd": 259, "O": 448}, "debye_temperature_of_the_mean_frequency_K": 688, "widest_gap_cm-1": 23, "branch_groups": [{"branches": 21, "range_cm-1": [0, 388], "kinetic_energy_percent": {"O": 37, "Pd": 35, "Sr": 28}}, {"branches": 18, "range_cm-1": [411, 655], "kinetic_energy_percent": {"O": 90}}], "zero_point_energy_meV_per_atom": 66.7, "vibrational_free_energy_meV_per_atom": {"50 K": 66, "100 K": 65, "200 K": 56, "298 K": 40, "600 K": -45, "1000 K": -214}, "vibrational_entropy_J_per_K_mol_atoms": {"50 K": 1.3, "100 K": 4.7, "200 K": 12.3, "298 K": 19.1, "600 K": 34.1, "1000 K": 46.2}, "isochoric_heat_capacity_J_per_K_mol_atoms": {"50 K": 2.8, "100 K": 7.5, "200 K": 14.8, "298 K": 19.0, "600 K": 23.2, "1000 K": 24.3}, "isochoric_specific_heat_at_298_K_J_per_g_K": 0.397, "mean_on_site_force_constant_N_per_m": {"Sr": 133, "Pd": 564, "O": 209}, "rms_displacement_along_one_axis_at_298_K_Å": {"Sr": 0.082, "Pd": 0.066, "O": 0.087}, "rms_displacement_along_one_axis_at_0_K_Å": {"Sr": 0.039, "Pd": 0.03, "O": 0.055}, "rms_displacement_by_axis_at_298_K_Å": {"Sr": {"a": 0.081, "b": 0.083, "c": 0.084}, "Pd": {"a": 0.072, "b": 0.063, "c": 0.062}, "O": {"a": 0.088, "b": 0.085, "c": 0.087}}}, "structure": {"cell": {"a": 11.636, "b": 6.207, "c": 5.277, "beta": 109.78}, "sites": [["Sr", "4i", 0.2788, 0, 0.8339], ["Pd", "2a", 0, 0, 0], ["Pd", "4h", 0, 0.2527, 0.5], ["O", "4i", 0.0931, 0, 0.4021], ["O", "4i", 0.4009, 0, 0.5453], ["O", "8j", 0.1002, 0.2219, 0.8909]], "relaxed_in": "r²SCAN", "starting_structure": "a calculated one from the Alexandria database"}, "ground_state": {"method": "r²SCAN", "program": "dft", "energy_above_hull_meV_per_atom": 0, "magnetic_order": "none"}, "notes_on_the_results": {"notes": ["The zone's boundary is listed only where a wave doubles the cell. The softest mode there has 71% of its kinetic energy on Pd and 24% on O, and moves the atoms mostly along b."]}, "run_times": {"this_property": ["r²SCAN single point (13 atoms, 192 k-points): 13 s on 4 vCPUs (AMD EPYC).", "r²SCAN single point, 105 runs: from 10 s (13 atoms, 192 k-points) to 73 s (26 atoms, 96 k-points) on 16 vCPUs, summing to 54 min.", "r²SCAN DFPT permittivity and Born charges with their ground state (13 atoms, 135 k-points, further k-points of its own for the field's response): 27 s on 16 vCPUs (Intel Xeon).", "phonopy, phonon spectrum and thermal properties from given force constants (13 atoms): 6 s on 4 vCPUs (AMD EPYC).", "phonopy, phonon density of states from given force constants (13 atoms): 3 s on 4 vCPUs (AMD EPYC).", "phonopy, phonon dispersion from given force constants (13 atoms): 1 s on 4 vCPUs (AMD EPYC).", "Together these used 14 vCPU-hours."]}}